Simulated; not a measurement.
{"material": "amorphous Al₀.₇Ge₀.₃O₁.₆₅ on Ge", "family": "amorphous insulators on silicon, germanium and other cubic channels", "design": {"channel": "Ge", "host": "Al", "guest": "Ge", "share": 0.3, "nitrogen": 0}, "what": "one cell of amorphous Al₀.₇Ge₀.₃O₁.₆₅", "formula": "Al32Ge14O76", "method": "Quenched from the melt with the learned potential PET-MAD, which also gave the vibrations, and relaxed with its cell in r²SCAN (our DFT code). The gap with vibrations is from one snapshot, so its difference from the gap at rest is noisy. A gap is at Γ. It passes over one filled level for every 20 anions, and up to as many empty ones that are spread over fewer than ten atoms. Our DFT code is version 0.2.0, and VASP is version 6.6.1, in our patched build r10. PET-MAD gives forces in two ways, as the gradient of its energy and by a quicker direct prediction, which needn't agree with it. This cell was quenched with the gradient, and the glasses in the method's own check against measurements with the direct forces. The optical permittivity is from r²SCAN in VASP.", "check_against_measurements": {"summary": "This method failed its check, against internal photoemission from one group on 12 channels and photoemission from seven groups on silicon. Between channels, a change in the insulator's conduction edge over the channel's valence edge was 0.68 eV off (root mean square), where 0.5 was allowed and predicting no change gives 0.70. A change of insulator was 0.69 eV off for electrons, against 0.64, and 0.87 for holes, against 0.92. Without silica, both were about twice as far off as predicting no change. Against internal photoemission, the conduction edges of insulators other than silica lay 0.5 eV too low on silicon, on average, and 0.5 eV too high on germanium. Barriers for holes were 0.7 eV too high on average, and Al₂O₃'s and HfO₂'s on silicon 0.9 to 2.3 eV too high. Nine of the alloy channels weren't compared, SiGe among them. The channel's gap, which the barrier for electrons subtracts, is unchecked, as are the density, the permittivity and the bonds.", "properties": {}}, "caveats": ["By our own rule, a cell is partly crystallised if its cations' strongest Bragg peak is over half a perfect crystal's. Glassy ones have 0.15 to 0.4 of it, and some lie between.", "The hybrid's gaps of these glasses can miss those of real films by about 2 eV either way. Silica's is 9.9 eV against a measured 8.9 (Afanas'ev and Stesmans, 2000)."], "quench_ps": 14.1, "partly_crystallised": false, "density_g_cm3": 3.512, "optical_permittivity_zz": 2.818, "gap_ev": {"r2scan": 3.703, "hse06": 4.843, "dielectric_dependent_pbe0": 6.684, "dielectric_dependent_pbe0_with_vibrations": 6.309}, "cations": {"Al": {"anions_around": 4.5, "median_bond_angstrom": 1.807}, "Ge": {"anions_around": 4.214, "median_bond_angstrom": 1.784}}, "largest_force_left_ev_angstrom": 0.021, "structure_from_learned_potential": {"lattice_angstrom": [[11.389, 0.0, 0.0], [0.0, 11.389, 0.0], [0.0, 0.0, 11.389]], "sites_fractional": [["Al", 0.7491, 0.1772, 0.6482], ["O", 0.253, 0.7421, 0.8822], ["O", 0.0371, 0.0146, 0.0712], ["O", 0.1658, 0.7825, 0.4116], ["Ge", 0.3627, 0.8678, 0.9182], ["Al", 0.4418, 0.3511, 0.5983], ["O", 0.0814, 0.8217, 0.7242], ["Ge", 0.8417, 0.8607, 0.2937], ["Al", 0.7567, 0.6553, 0.8807], ["Al", 0.9801, 0.5223, 0.5709], ["Ge", 0.4597, 0.0618, 0.0758], ["O", 0.9017, 0.1467, 0.4109], ["O", 0.1114, 0.2568, 0.3996], ["O", 0.7273, 0.5002, 0.578], ["O", 0.6586, 0.752, 0.9375], ["Al", 0.9152, 0.0274, 0.5336], ["Al", 0.1294, 0.956, 0.6835], ["O", 0.4634, 0.6023, 0.9038], ["Al", 0.3181, 0.5037, 0.1816], ["Ge", 0.2019, 0.2336, 0.5218], ["O", 0.0236, 0.5876, 0.1645], ["Ge", 0.3198, 0.7462, 0.1641], ["O", 0.0037, 0.7851, 0.9718], ["O", 0.8023, 0.9916, 0.0159], ["O", 0.078, 0.994, 0.5414], ["O", 0.9486, 0.9198, 0.3929], ["O", 0.1016, 0.0687, 0.7866], ["O", 0.8409, 0.5886, 0.9929], ["O", 0.9181, 0.1574, 0.8981], ["O", 0.302, 0.2295, 0.2754], ["O", 0.5178, 0.9713, 0.6044], ["O", 0.3582, 0.8108, 0.5394], ["O", 0.4572, 0.4529, 0.7039], ["Al", 0.6671, 0.9167, 0.5584], ["O", 0.7446, 0.3006, 0.7373], ["O", 0.1691, 0.0075, 0.2968], ["O", 0.1857, 0.4316, 0.2377], ["O", 0.926, 0.6638, 0.5465], ["O", 0.6837, 0.7561, 0.5831], ["Al", 0.5996, 0.4981, 0.2144], ["Ge", 0.0811, 0.4654, 0.7959], ["O", 0.2904, 0.1118, 0.4844], ["O", 0.8597, 0.2023, 0.131], ["Ge", 0.8397, 0.7506, 0.633], ["Al", 0.5369, 0.4895, 0.8242], ["Al", 0.3087, 0.5999, 0.9169], ["O", 0.3972, 0.8262, 0.2891], ["Al", 0.7289, 0.0868, 0.1446], ["Al", 0.4465, 0.0906, 0.522], ["Ge", 0.6794, 0.4067, 0.4703], ["O", 0.0696, 0.5949, 0.8953], ["O", 0.4484, 0.4591, 0.2571], ["O", 0.5673, 0.6152, 0.3817], ["O", 0.2532, 0.4671, 0.8582], ["Al", 0.5185, 0.9265, 0.2998], ["O", 0.298, 0.61, 0.0708], ["O", 0.3022, 0.211, 0.871], ["Al", 0.7439, 0.1357, 0.3887], ["Al", 0.9823, 0.1638, 0.0464], ["O", 0.2874, 0.9815, 0.7095], ["O", 0.4534, 0.0014, 0.9351], ["O", 0.4799, 0.2073, 0.6057], ["O", 0.1284, 0.5186, 0.6516], ["Al", 0.5443, 0.6919, 0.009], ["Al", 0.583, 0.2921, 0.0247], ["O", 0.9229, 0.3814, 0.5275], ["Al", 0.0132, 0.1976, 0.7543], ["Al", 0.3403, 0.3457, 0.9197], ["O", 0.425, 0.7971, 0.0472], ["O", 0.1136, 0.2267, 0.09], ["O", 0.4722, 0.2098, 0.0898], ["O", 0.6745, 0.1654, 0.0007], ["Ge", 0.1035, 0.9165, 0.4023], ["O", 0.0843, 0.5174, 0.4329], ["Ge", 0.9631, 0.2893, 0.4168], ["O", 0.1214, 0.2438, 0.6449], ["Al", 0.1853, 0.9718, 0.1117], ["Al", 0.0484, 0.4913, 0.2809], ["O", 0.5719, 0.6219, 0.1366], ["Ge", 0.403, 0.8819, 0.6612], ["O", 0.7214, 0.0577, 0.5219], ["O", 0.6911, 0.1995, 0.26], ["O", 0.0485, 0.3263, 0.8426], ["Al", 0.099, 0.7483, 0.8515], ["O", 0.3033, 0.6381, 0.2774], ["Al", 0.2479, 0.0787, 0.8402], ["Al", 0.7795, 0.4448, 0.7166], ["O", 0.7086, 0.4344, 0.3187], ["Al", 0.3137, 0.735, 0.411], ["O", 0.7123, 0.0681, 0.7638], ["Al", 0.6591, 0.7215, 0.4292], ["O", 0.5217, 0.4061, 0.4757], ["O", 0.3279, 0.0303, 0.1567], ["O", 0.6875, 0.5281, 0.8156], ["O", 0.9334, 0.3729, 0.2826], ["Al", 0.9308, 0.905, 0.0436], ["O", 0.9291, 0.4929, 0.7248], ["O", 0.6678, 0.3871, 0.1141], ["Al", 0.3085, 0.0842, 0.3149], ["O", 0.9039, 0.8197, 0.164], ["O", 0.7685, 0.9985, 0.277], ["O", 0.2932, 0.363, 0.5305], ["O", 0.9068, 0.1385, 0.6472], ["Ge", 0.975, 0.6368, 0.0321], ["O", 0.5727, 0.994, 0.1635], ["O", 0.1926, 0.8219, 0.1365], ["O", 0.8387, 0.9026, 0.5989], ["Al", 0.7809, 0.3225, 0.2101], ["O", 0.6097, 0.87, 0.4107], ["O", 0.3335, 0.5859, 0.4807], ["Al", 0.2134, 0.5006, 0.5223], ["O", 0.8476, 0.7262, 0.7804], ["O", 0.4561, 0.05, 0.3704], ["O", 0.2364, 0.9626, 0.9492], ["Ge", 0.221, 0.2941, 0.1682], ["O", 0.4447, 0.8207, 0.7925], ["Ge", 0.7725, 0.0986, 0.8973], ["Al", 0.451, 0.5222, 0.4002], ["O", 0.7161, 0.2594, 0.4947], ["O", 0.5004, 0.3693, 0.9194], ["O", 0.3111, 0.3782, 0.072], ["O", 0.7876, 0.733, 0.35]]}, "structure_after_r2scan": {"lattice_angstrom": [[11.255, 0.058, -0.224], [0.058, 11.601, -0.259], [-0.224, -0.259, 11.221]], "sites_fractional": [["Al", 0.7493, 0.1844, 0.6468], ["O", 0.2537, 0.7326, 0.8702], ["O", 0.0327, 0.0109, 0.0735], ["O", 0.1712, 0.7932, 0.4241], ["Ge", 0.3562, 0.8568, 0.9138], ["Al", 0.447, 0.3513, 0.5942], ["O", 0.0734, 0.8238, 0.7243], ["Ge", 0.8353, 0.8611, 0.2883], ["Al", 0.7562, 0.6609, 0.8827], ["Al", 0.9766, 0.5229, 0.571], ["Ge", 0.4501, 0.0652, 0.0742], ["O", 0.9023, 0.1499, 0.4077], ["O", 0.1137, 0.2552, 0.3991], ["O", 0.7265, 0.4995, 0.5837], ["O", 0.6596, 0.7556, 0.947], ["Al", 0.912, 0.0306, 0.5349], ["Al", 0.1277, 0.9533, 0.6883], ["O", 0.4648, 0.6007, 0.9062], ["Al", 0.3117, 0.5069, 0.1795], ["Ge", 0.2017, 0.2347, 0.529], ["O", 0.0302, 0.5897, 0.1682], ["Ge", 0.3203, 0.7452, 0.1635], ["O", 0.0055, 0.7848, 0.9715], ["O", 0.7983, 0.9912, 0.0062], ["O", 0.0781, 0.9992, 0.5458], ["O", 0.9456, 0.9213, 0.3922], ["O", 0.1115, 0.0715, 0.7897], ["O", 0.8458, 0.5941, 0.992], ["O", 0.9198, 0.1557, 0.8998], ["O", 0.3088, 0.2304, 0.281], ["O", 0.5216, 0.9754, 0.6091], ["O", 0.3888, 0.7951, 0.5375], ["O", 0.4593, 0.4566, 0.7005], ["Al", 0.6733, 0.9233, 0.56], ["O", 0.7431, 0.3065, 0.7409], ["O", 0.1686, 0.0058, 0.2989], ["O", 0.1871, 0.4314, 0.2418], ["O", 0.9231, 0.6626, 0.5491], ["O", 0.6855, 0.7653, 0.5814], ["Al", 0.6001, 0.5003, 0.2165], ["Ge", 0.0814, 0.4625, 0.7974], ["O", 0.2915, 0.114, 0.4904], ["O", 0.8581, 0.1959, 0.1323], ["Ge", 0.8432, 0.757, 0.6358], ["Al", 0.5381, 0.4866, 0.8284], ["Al", 0.3088, 0.5953, 0.9115], ["O", 0.4007, 0.8257, 0.2857], ["Al", 0.7271, 0.0858, 0.1384], ["Al", 0.4496, 0.0916, 0.5275], ["Ge", 0.6821, 0.4032, 0.472], ["O", 0.0749, 0.596, 0.8983], ["O", 0.4479, 0.4642, 0.2526], ["O", 0.5697, 0.613, 0.3846], ["O", 0.2532, 0.4612, 0.8543], ["Al", 0.5172, 0.929, 0.2951], ["O", 0.298, 0.6093, 0.0673], ["O", 0.3018, 0.2068, 0.8703], ["Al", 0.7431, 0.1358, 0.384], ["Al", 0.9832, 0.1581, 0.0515], ["O", 0.2902, 0.9694, 0.7092], ["O", 0.4258, 0.0071, 0.9269], ["O", 0.4926, 0.2117, 0.606], ["O", 0.128, 0.5175, 0.655], ["Al", 0.5477, 0.6925, 0.0137], ["Al", 0.5779, 0.2884, 0.0221], ["O", 0.9181, 0.3843, 0.5202], ["Al", 0.0206, 0.1979, 0.7606], ["Al", 0.3357, 0.3419, 0.9187], ["O", 0.424, 0.7966, 0.0457], ["O", 0.1163, 0.2216, 0.0937], ["O", 0.4662, 0.2108, 0.0848], ["O", 0.669, 0.1627, 0.995], ["Ge", 0.1034, 0.9218, 0.4043], ["O", 0.0807, 0.5166, 0.4351], ["Ge", 0.9643, 0.2892, 0.4112], ["O", 0.1208, 0.2498, 0.6506], ["Al", 0.1815, 0.9638, 0.1096], ["Al", 0.0465, 0.49, 0.28], ["O", 0.5788, 0.6222, 0.1397], ["Ge", 0.414, 0.879, 0.6618], ["O", 0.7304, 0.0575, 0.5159], ["O", 0.6884, 0.1994, 0.255], ["O", 0.0446, 0.3306, 0.8492], ["Al", 0.0951, 0.7457, 0.8477], ["O", 0.2997, 0.6419, 0.2764], ["Al", 0.264, 0.0679, 0.8505], ["Al", 0.7798, 0.4469, 0.7228], ["O", 0.7097, 0.4302, 0.3213], ["Al", 0.3133, 0.7305, 0.4139], ["O", 0.7093, 0.0743, 0.7536], ["Al", 0.6574, 0.7275, 0.4246], ["O", 0.5218, 0.4042, 0.4716], ["O", 0.3213, 0.0328, 0.1553], ["O", 0.6873, 0.5309, 0.8211], ["O", 0.9341, 0.3711, 0.276], ["Al", 0.9256, 0.903, 0.0392], ["O", 0.9298, 0.4943, 0.7263], ["O", 0.6662, 0.3853, 0.1121], ["Al", 0.3055, 0.0878, 0.3172], ["O", 0.8989, 0.8206, 0.1575], ["O", 0.7645, 0.9989, 0.2702], ["O", 0.2926, 0.3613, 0.5349], ["O", 0.9079, 0.1438, 0.6503], ["Ge", 0.9822, 0.6417, 0.0343], ["O", 0.5655, 0.9953, 0.1572], ["O", 0.1896, 0.8185, 0.1367], ["O", 0.8439, 0.9065, 0.6046], ["Al", 0.779, 0.319, 0.2086], ["O", 0.6134, 0.8754, 0.4067], ["O", 0.3303, 0.5811, 0.4794], ["Al", 0.2138, 0.4984, 0.5259], ["O", 0.8451, 0.7307, 0.7845], ["O", 0.4553, 0.0496, 0.3725], ["O", 0.2248, 0.9464, 0.9464], ["Ge", 0.2266, 0.2942, 0.1718], ["O", 0.4513, 0.817, 0.7946], ["Ge", 0.7725, 0.1001, 0.8926], ["Al", 0.453, 0.5224, 0.4025], ["O", 0.7132, 0.2571, 0.495], ["O", 0.4961, 0.3688, 0.9179], ["O", 0.3044, 0.378, 0.0713], ["O", 0.7838, 0.7365, 0.3419]]}, "run_times": ["r²SCAN and HSE06 on the channel's crystal in our DFT code (8 atoms): 44 s on 16 vCPUs (Intel Xeon).", "melt and quench of the insulator on the channel with PET-MAD, 10 runs (255 atoms): 673 to 1,696 s each on 16 vCPUs (AMD EPYC, Intel Xeon).", "r²SCAN relaxation of the stack in our DFT code, 10 runs (255 atoms): 208 to 568 s each on 16 vCPUs (AMD EPYC, Intel Xeon).", "melt, quench and vibrations of the glass with PET-MAD, on its energy's gradient, 6 runs (122 atoms): 2,805 to 4,140 s each on 4 vCPUs (AMD EPYC, Intel Xeon).", "r²SCAN relaxation of the glass in our DFT code, 6 runs (122 atoms): 153 to 290 s each on 16 vCPUs (AMD EPYC, Intel Xeon).", "levels of the glass in our DFT code, once with HSE06 and twice with dielectric-dependent PBE0, 6 runs (122 atoms): 245 to 768 s each on 16 vCPUs (AMD EPYC, Intel Xeon)."]}